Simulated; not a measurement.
{"formula": "CaZnTeO5", "space_group": "C2/c", "property": "Bader charges", "method": {"name": "r²SCAN, with Bader's analysis of the density", "program": "our DFT code", "known_error": "In our tests on over 100 crystals, our DFT code's and VASP's mean charges of an element differed by 0.01 e in the median, and by about 0.3 e at most, in perchlorates, where our DFT code's match a calculation with all the electrons."}, "notes": ["A Bader charge is not an oxidation state: in a salt it's usually smaller, and in an alloy it also counts how the atoms share the space.", "Our own script averages the atoms' charges, and gives any maximum of the density on a bond between two like atoms of a non-metal or metalloid to those atoms.", "The values leave out spin–orbit coupling.", "The remaining notes are on the crystal's structure and ground state.", "The gap in r²SCAN is typically 20 to 30% too narrow, by our tests."], "values": {"mean_charges_e": {"Ca": 1.66, "Zn": 1.35, "Te": 3.46, "O": -1.29}, "mean_basin_volumes_Å3": {"Ca": 12.7, "Zn": 10.7, "Te": 8.5, "O": 14.3}}, "structure": {"cell": {"a": 6.67, "b": 9.223, "c": 7.409, "beta": 114.56}, "sites": [["Ca", "4e", 0, 0.3312, 0.25], ["Zn", "4e", 0, 0.6903, 0.25], ["Te", "4a", 0, 0, 0], ["O", "4e", 0, 0.0707, 0.25], ["O", "8f", 0.0972, 0.1944, 0.5866], ["O", "8f", 0.1986, 0.4544, 0.9193]], "relaxed_in": "r²SCAN", "starting_structure": "a calculated one from the Alexandria database"}, "ground_state": {"method": "r²SCAN", "program": "our DFT code", "energy_above_hull_meV_per_atom": 22, "magnetic_order": "none"}, "run_times": {"this_property": ["Our DFT code, r²SCAN single point with Bader charges (16 atoms, 192 k-points): 12 s on 16 vCPUs (AMD EPYC)."]}}